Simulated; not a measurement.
{"step": "C2H2* → CHC* + H*", "covered_by": "Al*, 12 in the cell, or 12.8 a nm²", "face": "NiAl(110)", "about": "Part of a network of reactions for the thermal atomic layer deposition of NiAl on itself. The slab was cut from the crystal at rev-vdW-DF2's lattice (a = 2.881 Å), and is 6.2 Å thick, with its lowest 50% of atoms held and Al and Ni outermost. In rev-vdW-DF2 it had the lowest surface energy of 8 endings of 5 low-index faces that aren't polar, each in its smallest cell, at chemical potentials midway between those of the film's equilibria with its two neighbouring solids. In rev-vdW-DF2's tests of this slab with Cl, CO and an adatom, a finer k-mesh than the energies' moved an energy of adsorption by up to 0.02 eV (1.2%), a wider cell (where the site was the same) by 0.01 eV (1.1%), and more held layers by 0.04 eV (2.9%), where the percentages are of those energies' mean size.", "method": "Plane-wave PAW DFT in our DFT code. rev-vdW-DF2 made the structures and vibrations, from starts that learned potentials proposed, and r²SCAN+rVV10, optB88-vdW and RPBE are single points on those structures. optB88-vdW is close kin to rev-vdW-DF2, so their agreement shows little. RPBE has no dispersion, so it binds large fragments too weakly, to the slab and to each other. A star marks what is adsorbed. Energies are electronic, with no zero-point energy unless they say so. PET-MAD ran with D3 dispersion. The slab is Al32Ni32, with its lowest 32 atoms held, in a cell of 0.94 nm² by 25 Å, with a dipole correction. Its k-mesh is 2×2 shifted for structures and 3×3 for energies, which are extrapolated from a Gaussian smearing of 0.2 eV. Each energy had a search for lower electronic states. rev-vdW-DF2's also tested for a magnet, and the other methods have spin only where it found one. In a bond or a structure the slab's atoms are marked (s) and the layer's (l), and z is from the slab's highest atom under the layer alone. Atoms count as bonded within 1.22 times the sum of their covalent radii plus 0.1 Å, and hollows of different stacking aren't told apart. Wavenumbers are with the slab held still, so by the reduced mass the stretch of a bond to one of its atoms is too low, by up to about half where that atom is much the lighter. The layer is held still too, so the stretch of a heavy atom's bond to one of its light atoms can be several times too low. The layer serves as the surface. Its atoms stay near their places in the lowest arrangement found in which all touch the slab, and none of the slab's moves by over about 1.8 Å. Each energy is taken against that layer alone. Whatever the equation names is added to the whole layer. Whether such a layer would form, or last at a process's temperature, isn't tested here. Each reactant and product is at its lowest found, in a cell of its own with the whole layer.", "the_layer_alone_in_rev-vdW-DF2": {"copies_by_their_bonds": {"Al to 2 Al and 2 Ni": 8, "Al to 2 Al": 4}, "contacts_of_bonding_length_between_copies": {"Al–Al": 24}}, "search": "The learned potential PET-MAD began 18 scans and 40 guesses with the bonds half made, and refined the lowest. DFT tried 3 of its lowest paths, and a lower one may exist. Moves between sites are taken to be faster than the step.", "known_errors": ["Against 15 barriers of small molecules on Ru, Rh, Ir and NiAl, derived from measurements (three are those of functionals that match molecular beams, one of them RPBE), the mean absolute error was 0.41 eV (46% of the mean size) in rev-vdW-DF2, 0.50 (55%) in r²SCAN+rVV10, 0.35 (39%) in optB88-vdW and 0.16 (18%) in RPBE. On average rev-vdW-DF2 put the 7 from the gas 0.56 eV (77%) too low, the 5 splittings on the surface 0.29 eV (31%) too low and the 3 recombinations 0.28 eV (22%) too high. In rev-vdW-DF2, 29 differences between them of over 0.2 eV (0.87 on average) were 58% off, and 86% had the right sign. So rev-vdW-DF2 missed our pass mark (0.2 eV and 25%, with differences under 50% off and 85% right in sign). RPBE met it. Trends between faces are barely tested. No measured case had a halogen, a precursor or a large ligand, or was on Mo or a silicide.", "That check is of clean faces. Among spectators only two values were checked, water's binding among O on Ru and CO's barrier to burning among O on Rh (with 0.44 of a layer, against the measured 0.5), and the mean absolute error was 0.18 eV (20% of the mean size) in rev-vdW-DF2, 0.33 (37%) in r²SCAN+rVV10, 0.18 (21%) in optB88-vdW and 0.27 (30%) in RPBE. These are too few for a pass.", "A lower arrangement may exist. A fragment that is no step's reactant has seldom had such a start.", "Of 161 random states and tops on covered faces, a search twice as long from another seed found one lower by over 0.1 eV for 29 (18%), by 1.12 eV at most, and only a higher one for 25. It found one for 1 of the 2 that had none.", "In 14 random cases with no spin in the narrower cells, VASP's r²SCAN+rVV10 gave the saddles' heights over their two ends within 0.008 eV of this program's on average (1.0% of their mean size), and 0.04 eV at worst."], "outcome": "The top is a saddle that was converged on DFT's forces, with a negative curvature along its mode. DFT relaxations from its two sides gave the structures before and after it. Those could stop at 0.05 eV/Å, so either may be a shelf and no true minimum.", "top_above_the_reactants_eV": {"covered": {"rev-vdW-DF2": 1.47, "r²SCAN+rVV10": 1.64, "optB88-vdW": 1.46, "RPBE": 1.6, "range": "0.18 eV, 12% of their mean size (0.18 eV without RPBE)"}, "clean": {"rev-vdW-DF2": 1.43, "r²SCAN+rVV10": 1.49, "optB88-vdW": 1.46, "RPBE": 1.56}}, "top_above_the_free_molecule_eV": {"covered": {"rev-vdW-DF2": -0.48, "r²SCAN+rVV10": -0.56, "optB88-vdW": -0.46, "RPBE": 0.21, "range": "0.77 eV, 180% of their mean size (0.10 eV without RPBE)", "signs": "differ, but only by RPBE's"}, "clean": {"rev-vdW-DF2": -0.72, "r²SCAN+rVV10": -0.96, "optB88-vdW": -0.6, "RPBE": 0.09}}, "top_above_the_products_eV": {"covered": {"rev-vdW-DF2": 0.69, "r²SCAN+rVV10": 0.67, "optB88-vdW": 0.73, "RPBE": 0.61, "range": "0.12 eV, 18% of their mean size (0.06 eV without RPBE)"}, "clean": {"rev-vdW-DF2": 0.95, "r²SCAN+rVV10": 1.12, "optB88-vdW": 0.96, "RPBE": 0.92}}, "reaction_energy_eV": {"covered": {"rev-vdW-DF2": 0.78, "r²SCAN+rVV10": 0.97, "optB88-vdW": 0.73, "RPBE": 0.99, "range": "0.26 eV, 30% of their mean size (0.24 eV without RPBE)", "signs": "agree"}, "clean": {"rev-vdW-DF2": 0.48, "r²SCAN+rVV10": 0.38, "optB88-vdW": 0.51, "RPBE": 0.63}}, "rise_of_the_top_from_the_clean_face_eV": {"rev-vdW-DF2": 0.25, "r²SCAN+rVV10": 0.4, "optB88-vdW": 0.14, "RPBE": 0.12, "range": "0.28 eV, 123% of their mean size (0.26 eV without RPBE)", "signs": "agree"}, "rates": {"about": "By transition-state theory, at kT/h over the highest in free energy of the top and the two sides, with no tunnelling, diffusion or count of equivalent paths. Where two fragments meet, a constant is per site, and is to be multiplied by both coverages. The adsorbate's atoms vibrate harmonically on a rigid slab, with imaginary modes and those under 50 cm⁻¹ raised to that, which understates the entropy of what is loosely bound. They leave out the layer's own vibrations and the entropy of its arrangements.", "°C": [200, 300, 400], "forward": {"rev-vdW-DF2_zero_point_change_to_the_top_eV": -0.18, "rev-vdW-DF2_prefactor_over_the_top_at_300_°C_per_s": "8.1e+12", "log10_rate_constant_per_s": {"rev-vdW-DF2": [-0.8, 1.6, 3.4], "r²SCAN+rVV10": [-2.7, 0.1, 2.1], "optB88-vdW": [-0.8, 1.7, 3.4], "RPBE": [-2.2, 0.5, 2.4], "range": [1.9, 1.6, 1.3], "range_without_RPBE": [1.9, 1.6, 1.3]}}, "backward": {"rev-vdW-DF2_zero_point_change_to_the_top_eV": -0.06, "rev-vdW-DF2_prefactor_over_the_top_at_300_°C_per_s": "1.1e+13", "log10_rate_constant_per_s": {"rev-vdW-DF2": [6.3, 7.5, 8.4], "r²SCAN+rVV10": [6.4, 7.6, 8.5], "optB88-vdW": [5.8, 7.1, 8.0], "RPBE": [7.1, 8.2, 9.0], "range": [1.3, 1.1, 1.0], "range_without_RPBE": [0.6, 0.5, 0.5]}}, "from_the_gas": {"about": "Of an ideal gas that is trapped at every collision, and then either leaves or takes this step, on 15 sites a nm².", "collisions_per_site_and_s_at_10_Pa": [16000.0, 14000.0, 13000.0], "log10_chance_per_collision": {"rev-vdW-DF2": [0.0, 0.0, -0.1], "r²SCAN+rVV10": [0.0, 0.0, 0.0], "optB88-vdW": [0.0, 0.0, -0.1], "RPBE": [-4.7, -4.5, -4.3], "range": [4.7, 4.5, 4.3], "range_without_RPBE": [0.0, 0.0, 0.1]}}}, "in_rev-vdW-DF2": {"apart": {"C2H2*": "C to 3 Al (×2)", "CHC*": "C to 4 Al; C to 2 Al", "H*": "H to 2 Al"}, "along_the_path": {"before": {"eV_against_the_top_on_the_structures_mesh": -1.19, "parting_C3–H4_Å": 1.11, "bonded": "C to 2 Al (×2)"}, "top": {"eV_against_the_top_on_the_structures_mesh": 0.0, "parting_C3–H4_Å": 1.57, "bonded": "C to 2 Al; C to 3 Al; H to 2 Al"}, "after": {"eV_against_the_top_on_the_structures_mesh": -0.7, "parting_C3–H4_Å": 2.77, "bonded": "C to 2 Al; C to 4 Al; H to 2 Al"}}, "at_the_top": {"bonds_to_the_slab_Å": {"C1–Al(l)": [2.02, 2.07], "C3–Al(l)": [2.0, 2.17, 2.35], "H4–Al(l)": [1.78, 2.01]}, "own_bonds_Å": {"C1–H2": 1.1, "C1–C3": 1.43}, "bader_charge_e": "not given, as its basins were doubtful", "work_function_eV": {"the_layer_alone": 4.4, "with_it": 4.17}, "wavenumbers_cm-1": "1037i 216 267 383 467 509 650 663 1037 1111 1288 2954", "structure_Å": "C1 0.00 0.00 3.26; H2 0.29 -0.22 4.30; C3 -0.45 1.32 2.94; H4 -2.02 1.28 3.08; Al(l) 1.42 0.38 1.87; Al(l) -0.36 -1.64 2.05; Al(l) 0.63 2.99 3.11; Al(l) -1.85 2.61 1.91; Al(l) -3.52 0.50 1.98"}}, "doubts": ["Some of these results are doubtful; see the notes after them."], "notes_on_the_results": {"doubts": ["In rev-vdW-DF2 2 of 4 starts of CHC* didn't stay as they were. The lowest of those moved an atom of the surface by 1.7 Å, 0.07 eV below the given state, which may be short-lived."]}, "run_times": ["a search for a fragment's layers with the learned potential PET-MAD (84 atoms): 852 s on 16 vCPUs (AMD EPYC).", "anneals by molecular dynamics, and relaxations with a learned potential, and not DFT (76 atoms): 113 s on one shared H100.", "relaxations with a learned potential, and not DFT (76 atoms): 1 s on one shared H100.", "rev-vdW-DF2 relaxation of a slab in our DFT code, 5 runs (76 atoms): 21 to 61 s each on 16 vCPUs (AMD EPYC, Intel Xeon).", "rev-vdW-DF2 single point on a slab in our DFT code, with a search for lower electronic states, 4 runs (76 to 80 atoms): 26 to 217 s each on 16 vCPUs (AMD EPYC).", "a search for a fragment's poses with the learned potential PET-MAD (80 atoms): 309 s on 16 vCPUs (Intel Xeon).", "a search for a step's saddles with the learned potential PET-MAD (80 atoms): 352 s on 16 vCPUs (AMD EPYC).", "rev-vdW-DF2 search for a saddle and its ends in our DFT code, with the learned potential PET-MAD choosing the steps (80 atoms): 629 s on 16 vCPUs (AMD EPYC).", "r²SCAN+rVV10 single point on a slab in our DFT code, with a search for lower electronic states, 2 runs (76 to 80 atoms): 89 to 98 s each on 16 vCPUs (AMD EPYC).", "optB88-vdW single point on a slab in our DFT code, with a search for lower electronic states, 2 runs (76 to 80 atoms): 43 to 49 s each on 16 vCPUs (AMD EPYC, Intel Xeon).", "RPBE single point on a slab in our DFT code, with a search for lower electronic states, 2 runs (76 to 80 atoms): 23 to 57 s each on 16 vCPUs (AMD EPYC, Intel Xeon).", "rev-vdW-DF2 force constants of an adsorbate by finite differences in our DFT code (80 atoms): 782 s on 16 vCPUs (Intel Xeon)."]}